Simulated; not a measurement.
{"property": "binding energies and charge levels of a defect pair", "host": "zinc-blende CdTe", "formula": "CdTe", "space_group": "F-43m", "defect": "In on a site of Cd next to Na on a site of Cd", "symbol": "In_Cd–Na_Cd", "method": "The defects' values and the gaps are calculated by DFT, and not measured. The main ones are the hybrid HSE06's, with r²SCAN's beside them where those were obtained. The program is the DFT code (and for some runs version 0.2.0), a plane-wave PAW code, at 420 eV, with one mean-value k-point in each supercell. In every functional the cell is held at r²SCAN's lattice, and the host's sites and the distances between them are r²SCAN's. At each charge r²SCAN relaxed many starts in the small cell (sites, bonds made or broken, spins and random moves), and the best of those in the main cell. HSE06 then relaxed the best few at the charges that might be stable, with further starts where a carrier might settle on one atom. Charged cells have Kumagai and Oba's correction (Phys. Rev. B 89, 195205), by our own code, with the static permittivity. Band edges are the perfect crystal's in the same functional, a hybrid's from a coarse mesh plus r²SCAN's change to a fine one, and they aren't shifted to the measured gap. As a check of the size, r²SCAN's lowest structures were relaxed again in the large cell. There is no spin–orbit coupling, dispersion term or vibrational energy. Each run's spin is collinear and fixed. Open shells with no net spin were tried only on dangling bonds in a covalent crystal, or where some moments had turned over by themselves. Holes on separate anions were mostly tried only with parallel spins, so their net spin is undecided.", "known_error": "Against 60 measured levels of pairs, most of them in Si and none a deep one in an oxide, this method's HSE06 missed by 0.09 eV on average and by at most 0.42, so close levels or spins may be in the wrong order, and 14 of the 60 came out metastable or at or beyond a band's edge. Against 18 measured binding energies HSE06 missed by 0.21 eV on average and by at most 0.74, nearly always binding too strongly. Other functionals' values weren't checked against measurements. Levels in wide-gap oxides and nitrides are probably less sure, since they move with the share of exact exchange. The large cell moved about 95% of r²SCAN's levels and bindings by 0.09 eV or less, though it tends to move a layered host's further. Searching 61 defects again, with three times the random moves, found a lower state in HSE06 for 5 of them, by 0.2 to 0.5 eV, and at 7 of 183 stable charges.", "definitions": "The two parts are nearest neighbours of their kinds of site, and an interstitial lies beside its partner or on an atom beside it. A binding energy is the separate parts' energy less the pair's, so it's positive where they attract. At a fixed charge the parts share it in the cheapest way that their counted states allow, which may leave a hole (h⁺) or an electron (e⁻) to the crystal. At a given Fermi level each has its own stable charge, and electrons come and go at that level. A neutral defect is the lowest of its neutral state and its charged ones with their carriers given to the crystal, at the band's edge or self-trapped. Each charge has the lowest sites, shape and spin that were found for it, so a level may join states on unlike sites. Levels are thermodynamic. Stable charges, structures and unlabelled values are HSE06's. A level at or just beyond an edge is of a localised state, and may lie inside the real gap, above all where HSE06's is too narrow. Another functional's values are for the same charges, from its own valence band, and may lie outside its own gap. They're left out where no such state was obtained in it, or its lowest isn't counted. A state isn't counted if a carrier has over 30% of its weight spread on the far half of the atoms, so shallow, hydrogen-like levels are missing, and such a donor or acceptor shows as charged across the gap. Nor is one in which the host breaks down at an extreme charge, by joining its anions with more holes than the parts bring or by further atoms leaving their sites, though most that have a milder charge's shape do count, as do most pairs with v_O at +2. Such states weren't searched in full. A state's energy is its cell's less the perfect cell's, with its electrons exchanged at the valence band's top and no reservoir for its atoms. Its nearest atoms are in Å from its middle. An atom's moment is the spin in its share of the cell, which can be a neighbour's dangling bond's. A small v is a vacancy.", "notes_with_values_in_HSE06_unless_they_name_another_method": ["Some of these results are doubtful; see the notes after them."], "band_gap_eV": {"HSE06": 1.51, "r2SCAN": 1.17}, "binding_energies": {"at_fixed_charge": [{"reaction": "In_Cd(+1) + Na_Cd(-1) → In_Cd–Na_Cd(0)", "binding_eV": {"HSE06": 0.32, "r2SCAN": 0.31, "r2SCAN_in_the_large_cell": 0.31}}], "by_fermi_level_in_HSE06": [{"fermi_level": "the valence band's top", "reaction": "In_Cd(+1) + Na_Cd(-1) → In_Cd–Na_Cd(0)", "binding_eV": {"HSE06": 0.32}}, {"fermi_level": "mid-gap", "reaction": "In_Cd(+1) + Na_Cd(-1) → In_Cd–Na_Cd(0)", "binding_eV": {"HSE06": 0.32}}, {"fermi_level": "the conduction band's bottom", "reaction": "In_Cd(+1) + Na_Cd(-1) → In_Cd–Na_Cd(0)", "binding_eV": {"HSE06": 0.32}}], "between_neutral_defects_in_HSE06": {"binding_eV": {"HSE06": 1.83}, "with_their_carriers_in_the_crystal": ["In_Cd(+1)", "Na_Cd(-1)"]}}, "stable_charges_in_HSE06": [0], "charge_transition_levels": [], "parts_alone": {"In_Cd": {"stable_charges_in_HSE06": [1], "charge_transition_levels": []}, "Na_Cd": {"stable_charges_in_HSE06": [-1], "charge_transition_levels": []}}, "states": [{"method": "HSE06", "charge": 1, "stable_for_fermi_levels_eV": null, "net_spin_μB": 1, "structure": "One In lies on a 4-fold site of Cd, with 4 Te at 2.76 to 2.90 Å and 1 Na at 3.49 Å. One Na lies between the sites, with 4 Te at 2.89 to 2.93 Å, 5 Cd at 3.33 to 3.45 Å and 1 In at 3.49 Å. A 4-fold site of Cd is empty, 4.58 Å from the In and 5.65 Å from the Na. Those two atoms are 3.49 Å apart. Its largest moments, in μB, are 0.70 on Te.", "energy_eV": {"HSE06": 9429.049}, "of_which_Kumagai_Oba_correction_eV": 0.044}, {"method": "HSE06", "charge": 0, "stable_for_fermi_levels_eV": [0.0, 1.51], "net_spin_μB": 0, "structure": "One Na lies on a 4-fold site of Cd, with 4 Te at 2.95 to 2.99 Å. One In lies on a 4-fold site of Cd, with 4 Te at 2.77 to 2.83 Å. Those two atoms are 4.67 Å apart.", "energy_eV": {"HSE06": 9427.901}, "of_which_Kumagai_Oba_correction_eV": 0, "nearest_atoms": ["Na -1.65 1.65 0.02", "In 1.65 -1.65 -0.02", "Te 0.09 -0.09 -1.69", "Te 3.29 -3.30 -1.61", "Te 3.24 -0.01 1.65", "Te 0.00 -3.24 1.65", "Te 0.04 3.37 1.72", "Te -3.36 3.35 -1.68", "Te -3.37 -0.04 1.71"]}], "search": {"charges_tried": [-2, -1, 0, 1, 2], "r2SCAN_relaxations_in_the_small_cell": 246, "r2SCAN_relaxations_in_the_main_cell": 27, "HSE06_relaxations": 4}, "host_crystal": {"lattice": "relaxed in r²SCAN", "primitive_cell_Å": ["3.2787 -3.2787 0.0000", "-3.2787 0.0000 -3.2787", "3.2787 3.2787 0.0000"], "atoms_Å": ["Cd 0.0000 0.0000 0.0000", "Te 1.6394 -1.6394 -1.6393"], "static_permittivity_in_r2SCAN_xx_yy_zz": [10.7, 10.7, 10.7], "supercells": {"small": {"atoms": 64, "nearest_image_Å": 13.1}, "main": {"atoms": 216, "nearest_image_Å": 19.7, "matrix": [[-3, -6, -3], [-3, 0, 3], [-3, 0, -3]], "k_point": [0.23, -0.23, -0.25]}, "large": {"atoms": 304, "nearest_image_Å": 24.1}}}, "notes_on_the_results": {"notes_with_values_in_HSE06_unless_they_name_another_method": ["For In_Cd–Na_Cd(+1), 2 of 3 relaxations in HSE06 gave no result, so a lower state may be missing.", "For Na_Cd(0), 2 of 3 relaxations in HSE06 gave no result, so a lower state may be missing."]}, "run_times": ["search of many r²SCAN relaxations, four at a time, in the small cell, 9 runs (64 atoms): 1,861 to 4,707 s each on 16 vCPUs (AMD EPYC).", "r²SCAN relaxation, in the main cell, 28 runs: 7 to 60 s each on one H100.", "HSE06 band edges, in the primitive cell (2 atoms): 16 s on 32 vCPUs (AMD EPYC).", "r²SCAN band edges, in the primitive cell, 2 runs (2 atoms): 8 to 29 s each on 32 vCPUs (AMD EPYC).", "HSE06 relaxation, in the main cell, 3 runs: 29 to 164 s each on one H100.", "HSE06 relaxation, in the main cell, which ended unfinished, 2 runs: 251 to 313 s each on 16 vCPUs (AMD EPYC).", "HSE06 run in the DFT code that was repeated with more memory, which ended unfinished, 2 runs: 2,526 to 3,195 s each on 60 vCPUs (AMD EPYC, Intel Xeon).", "r²SCAN relaxation, in the large cell, 2 runs: 12 to 17 s each on one H100."]}